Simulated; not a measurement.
{"formula": "Tl2AlF5", "space_group": "Cmcm", "property": "Seebeck coefficient against doping and temperature", "of": {"carriers": "holes"}, "method": {"name": "Boltzmann equation at a constant relaxation time, on HSE06's bands with spin–orbit coupling, as our own script fitted them to its levels and r²SCAN's", "program": "The DFT code and BoltzTraP2 26.3.1", "known_error": "In our only tests with gaps over 1 eV in r²SCAN, on three oxides and TiCoSb, whose gaps reach 2.2 eV, it fell short of all 14 measured coefficients, typically by a third."}, "notes": ["BoltzTraP2 interpolated the bands from 175 k-points that symmetry leaves distinct, and misses further points near the edges by about 1 meV.", "Each mass is that of one parabolic band with as many holes and the same conductivity or Seebeck coefficient.", "The values without an axis are for grains of all orientations side by side.", "While one sign of carrier conducts, the coefficient depends on how the relaxation time changes with energy, and not on its length. The second set of values has scattering in proportion to the density of states, which in doped crystals missed measurements by more, nearly always falling short, and sometimes had the wrong sign.", "The highest power factor is sought among the dopings of 10¹⁷ to 10²¹ per cm³ that give the coefficient the carriers' own sign, and leave the Fermi level within 0.5 eV of the gap.", "Doping only moves the Fermi level in the static crystal's bands, which is crude at 10²¹ per cm³. Phonon drag and polarons are left out, and whether the crystal can be so doped or so heated isn't calculated.", "The remaining notes are on the crystal's structure and ground state.", "Without spin–orbit coupling, the gap in r²SCAN of a halide of Tl or Pb is typically about 10% too narrow.", "With spin–orbit coupling a gap in r²SCAN is usually too narrow, so it needn't be nearer the real one than the gap without."], "values": {"net_doping_per_cm3": [1e+18, 1e+19, 1e+20, 1e+21], "seebeck_coefficient_microvolt_per_K": {"300 K": [530, 333, 153, 45], "600 K": [628, 430, 239, 86], "900 K": [689, 491, 297, 127]}, "seebeck_coefficient_with_scattering_by_density_of_states_microvolt_per_K": {"300 K": [476, 280, 104, 9], "600 K": [565, 368, 178, 24], "900 K": [621, 423, 228, 54]}, "seebeck_coefficient_by_axis_microvolt_per_K": {"a": {"300 K": [534, 337, 157, 54], "600 K": [638, 441, 250, 98], "900 K": [707, 509, 315, 149]}, "b": {"300 K": [534, 337, 157, 54], "600 K": [638, 441, 250, 98], "900 K": [707, 509, 315, 149]}, "c": {"300 K": [529, 332, 151, 41], "600 K": [624, 426, 235, 81], "900 K": [682, 484, 290, 117]}}, "conductivity_over_relaxation_time_1e18_per_ohm_m_s": {"300 K": [0.029, 0.29, 2.7, 21], "600 K": [0.025, 0.25, 2.4, 18], "900 K": [0.02, 0.2, 1.9, 15]}, "conductivity_over_relaxation_time_by_axis_1e18_per_ohm_m_s": {"a": {"300 K": [0.011, 0.11, 1.0, 9.5], "600 K": [0.0098, 0.098, 0.96, 8.2], "900 K": [0.0083, 0.083, 0.82, 6.8]}, "b": {"300 K": [0.011, 0.11, 1.0, 9.7], "600 K": [0.0099, 0.099, 0.97, 8.3], "900 K": [0.0084, 0.084, 0.83, 6.9]}, "c": {"300 K": [0.065, 0.65, 6.1, 45], "600 K": [0.055, 0.55, 5.3, 39], "900 K": [0.043, 0.43, 4.2, 31]}}, "fermi_level_below_the_valence_band_top_eV": {"300 K": [-0.1, -0.03, 0.04, 0.22], "600 K": [-0.25, -0.13, 0.0, 0.2], "900 K": [-0.44, -0.26, -0.07, 0.15]}, "conductivity_mass_in_electron_masses": {"300 K": [0.97, 0.98, 1.0, 1.3], "600 K": [1.1, 1.1, 1.2, 1.5], "900 K": [1.4, 1.4, 1.5, 1.9]}, "seebeck_mass_in_electron_masses": {"300 K": [1.3, 1.3, 1.3, 1.5], "600 K": [1.4, 1.4, 1.4, 1.5], "900 K": [1.5, 1.5, 1.5, 1.6]}, "highest_power_factor_over_relaxation_time_1e10_W_per_m_K2_s": {"300 K": 6.4, "600 K": 17, "900 K": 26}, "doping_at_that_power_factor_per_cm3": {"300 K": 1e+20, "600 K": 4e+20, "900 K": 6e+20}, "seebeck_coefficient_at_that_power_factor_microvolt_per_K": {"300 K": 135, "600 K": 145, "900 K": 164}, "gap_of_these_bands_eV": 4.78}, "structure": {"cell": {"a": 8.831, "b": 8.832, "c": 7.456}, "sites": [["Tl", "8g", 0.2494, 0.2521, 0.25], ["Al", "4a", 0, 0, 0], ["F", "4c", 0, 0.0043, 0.25], ["F", "8e", 0.203, 0, 0], ["F", "8f", 0, 0.203, 0.5049]], "relaxed_in": "r²SCAN", "starting_structure": "a calculated one from the Materials Project"}, "ground_state": {"method": "r²SCAN", "program": "dft", "energy_above_hull_meV_per_atom": 12, "magnetic_order": "none"}, "notes_on_the_results": {"notes": ["The bands are r²SCAN's, corrected by a fit to HSE06's own levels at 50 k-points. Near the edges the fit misses a point that is left out of it by about 15 meV, on average.", "The bands have a gap of 4.78 eV, against a gap of 4.11 eV in r²SCAN with spin–orbit coupling.", "Within 0.3 eV of their top, the valence bands have maxima at Γ (one valley) and at Γ (one valley, 0.27 eV lower).", "The remaining notes are on the crystal's structure and ground state.", "The crystal's structure is within 0.1 Å of space group P4/mmm."]}, "run_times": {"this_property": ["r²SCAN+SOC single point with band energies, 6 runs (16 atoms, 32 k-points): from 6 s (bands at 8 k-points) to 23 s (bands at 97 k-points) on 16 vCPUs (AMD EPYC), summing to 87 s.", "Gaussian-process model of a hybrid's correction to the bands, 4 runs: 1 s each on 4 vCPUs (Intel Xeon), summing to 4 s.", "HSE06+SOC single point with band energies, 4 runs (16 atoms, 3×3×3 k-mesh, light settings): from 43 s (bands at 12 k-points) to 2.9 min (bands at 9 k-points) on 32 vCPUs, summing to 7.5 min.", "BoltzTraP2, band interpolation and Boltzmann transport (16 atoms, 8 bands, 175 irreducible k-points): 3 s on 4 vCPUs (AMD EPYC).", "BoltzTraP2, band interpolation and search for valleys (16 atoms, 8 bands, 175 irreducible k-points): 2 s on 4 vCPUs (AMD EPYC).", "Together these used 4.4 vCPU-hours."]}}